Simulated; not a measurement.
{"formula": "Ni3Al7", "space_group": "Im-3m", "property": "surface energy and work function", "of": {"face": "(1 1 0)", "termination": "half a plane of Al, with Ni at 0.89 Å beneath it as cut"}, "method": {"name": "r²SCAN on a slab", "program": "dft", "known_error": "In our r²SCAN tests, work functions were 0.2 eV too low on average and up to 0.7 (37 faces of 16 crystals), and five elements' mean surface energies within 21% of measurement; compounds' are untested."}, "notes": ["The slab has no spin, so any moment that Ni would take up at the face is left out.", "The surface stress is rough: in our test on one face of a metal, it went from 0.8 to 1.9 N/m with the mesh and the thickness.", "The cut leaves half of one plane on each side, and a face that ends in a whole plane can have very different values.", "The slab is bare and stoichiometric. A learned potential (PET-OMat) chose its cut and starting positions, from which r²SCAN relaxed it. A reconstruction may have been missed, and no other thickness was tried."], "values": {"surface_energy_J_per_m2": 1.59, "work_function_eV": 4.17, "tensile_surface_stress_averaged_over_directions_N_per_m": -0.1, "outer_atoms_move_out_from_slab_middle_A": {"Al": -0.45}}, "structure": {"cell": {"a": 8.31}, "sites": [["Ni", "12e", 0.3488, 0, 0], ["Al", "12d", 0.25, 0, 0.5], ["Al", "16f", 0.1598, 0.1598, 0.1598]], "relaxed_in": "r²SCAN", "starting_structure": "a calculated one from the Alexandria database", "slab": {"atoms": 80, "thickness_A": 11.8, "surface_cell": {"a": 8.31, "b": 11.75, "gamma": 90.0}}}, "ground_state": {"method": "r²SCAN", "program": "dft", "energy_above_hull_meV_per_atom": 34, "magnetic_order": "none"}, "notes_on_the_results": {"notes": ["The cut breaks 16.4 Ni–Al (2.43 Å), 12.3 Al–Al (2.60 to 2.94 Å) and 4.1 Ni–Ni (2.51 Å) bonds per nm², for the two new faces together.", "Another cut of this face gives 1.63 J/m², as the mean of its two sides."]}, "run_times": {"this_property": ["The learned potential PET-OMat, first guess at the structure, which DFT may not use (20 atoms): 8 s on 4 vCPUs (Intel Xeon).", "The learned potential PET-OMat, screening and relaxations of candidate slabs, 4 runs: from 66 s (at most 112 atoms, 1 face) to 4.5 min (at most 112 atoms, 6 faces) on 16 vCPUs, summing to 9.3 min.", "r²SCAN relaxation in a fixed cell, 5 runs (cell with vacuum): from 34 s (100 atoms, 16 k-points, 5 steps) to 2.5 min (60 atoms, 25 k-points, 7 steps) on 16 vCPUs, summing to 6.8 min.", "r²SCAN single point, 2 runs: 53 s (20 atoms, 784 k-points) and 2.2 min (100 atoms, 25 k-points, cell with vacuum) on 4 vCPUs.", "r²SCAN single point, 7 runs: from 17 s (20 atoms, 700 k-points) to 2.1 min (60 atoms, 49 k-points, cell with vacuum) on 16 vCPUs, summing to 6.7 min.", "Together these used 6.3 vCPU-hours.", "These runs were for 5 cuts of its faces together."]}}